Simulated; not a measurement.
{"formula": "BiSbTe3", "space_group": "P2_1/m", "property": "Seebeck coefficient against doping and temperature", "of": {"carriers": "holes"}, "method": {"name": "Boltzmann equation at a constant relaxation time, on HSE06's bands with spin–orbit coupling, as our own script fitted them to its levels and r²SCAN's", "program": "The DFT code and BoltzTraP2 26.3.1", "known_error": "In our tests on 16 doped crystals with gaps under 1 eV in r²SCAN, it missed 66 measured coefficients by 20 μV/K in the median, and nine in ten by under 70. Our checks add no k-points between the lines that a note describes, so a value can occasionally be off by several times what they show, above all where many bands cross near an edge, as in a supercell."}, "notes": ["The undoped values hang on the gap, and the coefficient above all on the assumption that electrons and holes have the same relaxation time. At 300 K they hold only for a perfect crystal, since a real one's defects can outnumber so few carriers.", "Each mass is that of one parabolic band with as many holes and the same conductivity or Seebeck coefficient. Those are of the holes alone, and count the undoped crystal's own among them.", "The values without an axis are for grains of all orientations side by side. In so low a symmetry the axes are the conductivity's principal ones, which are found anew at each doping and temperature.", "While one sign of carrier conducts, the coefficient depends on how the relaxation time changes with energy, and not on its length. The second set of values has scattering in proportion to the density of states, which in doped crystals missed measurements by more, nearly always falling short, and sometimes had the wrong sign.", "The highest power factor is sought among the dopings of 10¹⁷ to 10²¹ per cm³ that give the coefficient the carriers' own sign, and leave the Fermi level within 0.5 eV of the gap.", "Doping only moves the Fermi level in the static crystal's bands, which is crude at 10²¹ per cm³. Phonon drag and polarons are left out, and whether the crystal can be so doped or so heated isn't calculated.", "The remaining notes are on the crystal's structure and ground state.", "The ground state's two gaps alone don't show whether spin–orbit coupling has inverted the bands.", "Without spin–orbit coupling, the gap in r²SCAN+rVV10 of a compound of Pb, Bi or Po can be far wider than the real one, as it is in PbTe and Bi₂Te₃.", "With spin–orbit coupling a gap in r²SCAN+rVV10 is usually too narrow, unless the bands are inverted, so it needn't be nearer the real one than the gap without."], "caution": "Some of these results are doubtful; see the notes after them.", "structure": {"cell": {"a": 7.435, "b": 4.305, "c": 11.295, "beta": 100.95}, "sites": [["Bi", "2e", 0.1388, 0.25, 0.1425], ["Sb", "2e", 0.2649, 0.25, 0.5002], ["Te", "2e", 0.5365, 0.25, 0.3373], ["Te", "2e", 0.7418, 0.25, 0.0193], ["Te", "2e", 0.9635, 0.25, 0.6655]], "relaxed_in": "r²SCAN+rVV10", "starting_structure": "a calculated one from the Alexandria database"}, "values": {"net_doping_per_cm3": [1e+18, 1e+19, 1e+20, 1e+21], "seebeck_coefficient_microvolt_per_K": {"300 K": [575, 389, 211, 54], "600 K": [-20, 257, 278, 93], "900 K": [-32, 13, 238, 125]}, "seebeck_coefficient_with_scattering_by_density_of_states_microvolt_per_K": {"300 K": [455, 279, 119, 32], "600 K": [-241, -29, 204, 66], "900 K": [-178, -164, 62, 94]}, "seebeck_coefficient_by_axis_microvolt_per_K": {"best conducting": {"300 K": [544, 356, 226, 57], "600 K": [-42, 247, 286, 96], "900 K": [-49, -4, 236, 127]}, "second": {"300 K": [597, 412, 184, 51], "600 K": [-41, 235, 257, 102], "900 K": [-77, -36, 220, 142]}, "third": {"300 K": [594, 407, 224, 52], "600 K": [53, 305, 289, 79], "900 K": [70, 114, 260, 102]}}, "conductivity_over_relaxation_time_1e18_per_ohm_m_s": {"300 K": [0.046, 0.46, 4.5, 35], "600 K": [0.47, 0.57, 3.7, 29], "900 K": [2.2, 2.2, 3.6, 25]}, "conductivity_over_relaxation_time_by_axis_1e18_per_ohm_m_s": {"best conducting": {"300 K": [0.055, 0.54, 5.4, 48], "600 K": [0.64, 0.74, 4.8, 40], "900 K": [3.1, 3.0, 4.8, 34]}, "second": {"300 K": [0.051, 0.51, 4.7, 30], "600 K": [0.46, 0.54, 3.4, 25], "900 K": [2.1, 2.0, 3.1, 23]}, "third": {"300 K": [0.032, 0.32, 3.2, 27], "600 K": [0.32, 0.43, 2.9, 23], "900 K": [1.5, 1.5, 2.9, 18]}}, "undoped_seebeck_coefficient_microvolt_per_K": {"300 K": -119, "600 K": -59, "900 K": -37}, "undoped_seebeck_coefficient_with_scattering_by_density_of_states_microvolt_per_K": {"300 K": -373, "600 K": -255, "900 K": -179}, "undoped_seebeck_coefficient_by_axis_microvolt_per_K": {"best conducting": {"300 K": -201, "600 K": -80, "900 K": -54}, "second": {"300 K": -53, "600 K": -79, "900 K": -82}, "third": {"300 K": -61, "600 K": 13, "900 K": 65}}, "undoped_conductivity_over_relaxation_time_1e18_per_ohm_m_s": {"300 K": 0.0071, "600 K": 0.48, "900 K": 2.2}, "undoped_conductivity_over_relaxation_time_by_axis_1e18_per_ohm_m_s": {"best conducting": {"300 K": 0.0093, "600 K": 0.66, "900 K": 3.1}, "second": {"300 K": 0.0074, "600 K": 0.47, "900 K": 2.1}, "third": {"300 K": 0.0046, "600 K": 0.32, "900 K": 1.5}}, "undoped_carriers_of_each_sign_per_cm3": {"300 K": 6e+16, "600 K": 4.8e+18, "900 K": 2.7e+19}, "fermi_level_below_the_valence_band_top_eV": {"300 K": [-0.1, -0.04, 0.03, 0.16], "600 K": [-0.18, -0.14, -0.03, 0.14], "900 K": [-0.21, -0.19, -0.1, 0.12]}, "conductivity_mass_in_electron_masses": {"300 K": [0.62, 0.62, 0.63, 0.8], "600 K": [0.75, 0.75, 0.77, 0.96], "900 K": [0.92, 0.92, 0.93, 1.1]}, "seebeck_mass_in_electron_masses": {"300 K": [2.0, 2.1, 2.3, 1.8], "600 K": [2.0, 2.0, 2.0, 1.7], "900 K": [1.8, 1.8, 1.8, 1.6]}, "highest_power_factor_over_relaxation_time_1e10_W_per_m_K2_s": {"300 K": 23, "600 K": 38, "900 K": 45}, "doping_at_that_power_factor_per_cm3": {"300 K": 3e+20, "600 K": 3e+20, "900 K": 5e+20}, "seebeck_coefficient_at_that_power_factor_microvolt_per_K": {"300 K": 144, "600 K": 180, "900 K": 173}, "gap_of_these_bands_eV": 0.33}, "ground_state": {"method": "r²SCAN+rVV10", "program": "dft", "energy_above_hull_meV_per_atom": 40, "magnetic_order": "none"}, "notes_on_the_results": {"notes": ["The bands are r²SCAN's, corrected by a fit to HSE06's own levels at 36 k-points. Near the edges the fit misses a point that is left out of it by about 6 meV, on average.", "The bands have a gap of 0.33 eV, against a gap of 0.23 eV in r²SCAN with spin–orbit coupling. HSE06 was made self-consistent on a thin k-mesh, which can widen a narrow gap by about 0.05 eV.", "Within 0.3 eV of their top, the valence bands have maxima at a point near k = (0.12, 0, −0.03) (2 valleys), at a point near k = (0.06, 0.27, −0.42) (4 valleys, 0.04 eV lower), at a point near k = (0, 0.15, 0.5) (2 valleys, 0.06 eV lower), at a point near k = (0.29, 0.1, 0.39) (4 valleys, 0.07 eV lower) and further off at other points. Here k is in the reciprocal axes of the conventional cell. Valleys with a barrier of under 15 meV between them count as one. Where two bands cross, the interpolation can make the crossing look like a valley.", "The sums count the calculated bands' states within 1.2 eV of the band edges, with BoltzTraP2's limit on the Fermi function's argument (fd._FD_XMAX) set to 60. For the second set, our script finds the mean squared velocity at each energy in bins of 0.005 meV, on up to eight randomly shifted k-meshes.", "BoltzTraP2 interpolated the bands from 1,161 k-points that symmetry leaves distinct, and misses further points near the edges by about 1 meV. The crystal's lattice planes lie up to 11.1 Å apart, so each k-point near a band edge was put on a line of 12 across the zone, at right angles to those planes. As a check, the sums were repeated with lines of half as many, and with a Fourier series that is smoother from one line to the next, each time with other random shifts. That changes the given tables of Seebeck coefficients and conductivities by 4% or less, with a coefficient's size taken as at least 86 μV/K and at most 500.", "The undoped crystal's own electrons and holes change the coefficient by 10 μV/K or more up to 10¹⁹ per cm³ at 600 K and up to 10²⁰ at 900 K, and the second set's often at heavier doping and lower temperature too. Those values, of which some even have their sign reversed, hang on the gap, and on giving electrons and holes the same relaxation time.", "The remaining notes are on the crystal's structure and ground state.", "Another structure of this formula, one from the Materials Project in space group R3m, lies 34 meV per atom below the crystal."]}, "run_times": {"this_property": ["r²SCAN single point, 2 runs (10 atoms): 11 s (24 k-points) and 26 s (120 k-points) on 4 vCPUs (AMD EPYC).", "r²SCAN single point with band energies, 2 runs (10 atoms, 72 k-points): 11 s (bands at 75 k-points) and 16 s (bands at 136 k-points) on 16 vCPUs (AMD EPYC).", "r²SCAN single point with band energies (10 atoms, 72 k-points, bands at 30 k-points): 24 s on 4 vCPUs (AMD EPYC).", "r²SCAN+SOC single point with band energies, 18 runs (10 atoms, 48 k-points): from 17 s (bands at 6 k-points) to 3.5 min (bands at 94 k-points) on 16 vCPUs, summing to 17 min.", "Gaussian-process model of a hybrid's correction to the bands, 3 runs: 2 to 3 s each on 4 vCPUs (AMD EPYC), summing to 7 s.", "HSE06+SOC single point with band energies, 3 runs (10 atoms, 12 k-points, light settings): from 75 s (bands at 9 k-points) to 2.2 min (bands at 12 k-points) on 32 vCPUs (AMD EPYC), summing to 4.8 min.", "BoltzTraP2, band interpolation and Boltzmann transport, 3 runs (10 atoms, 9 bands): from 19 s to 44 s (both of those: 1,161 irreducible k-points) on 4 vCPUs (Intel Xeon), summing to 95 s.", "BoltzTraP2, band interpolation and search for valleys (10 atoms, 9 bands, 503 irreducible k-points): 16 s on 4 vCPUs (Intel Xeon).", "Together these used 7.4 vCPU-hours."]}}